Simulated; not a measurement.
{"formula": "Pu3Br7Cl", "space_group": "P3m1", "property": "magnetic ground state among collinear orders", "method": {"name": "r²SCAN+rVV10", "program": "dft", "known_error": "On compounds of Ce, Yb and the actinides in our tests, it told rightly whether a magnet has a net moment or is an antiferromagnet in 29 of 41, and gave moments to 30 of 43 that have no magnetic order."}, "notes": ["The moments are spins alone, and a site's is that within a sphere whose radius is about 0.4 of its atom's shortest bond.", "A label such as Br1 counts that element's sites, in the structure's order.", "The values with spin–orbit coupling rest on a further run, with no atom moved and the spins started along c. All the others leave it out. A small change in an actinide's spin doesn't show that the coupling matters little.", "The polarisation is averaged over about 0.1 eV.", "A partly filled 5f shell has several states in r²SCAN, and a calculation can end in one that is up to 0.1 eV per atom above the lowest, with another gap and another ranking of the magnetic orders. In our tests, r²SCAN's volumes for metals with moments on plutonium ran from 6% too small to 10% too large. In our tests, r²SCAN put plutonium's dihalides, Pu₂Cl₅ and Pu₂Br₅ 50 to 150 meV per atom below mixtures of the metal and the trihalide. That is doubtful, since a study of the phase diagram of Pu and PuCl₃ found no lower chloride (Los Alamos report LADC-5728).", "The moments on plutonium are the spins alone, without the orbital moment, which opposes the spin and is usually as large or larger. The real moments on plutonium, and their order, may be quite different, and in many such metals they vanish. With five 5f electrons plutonium's real moment is about 1 μB at most, and with six it is zero, so a larger spin here doesn't mean a larger real moment.", "Without a U, r²SCAN+rVV10 can turn an insulating oxide or halide with moments into a metal.", "r²SCAN+rVV10 can give a metal moments that are too large, or that the real one lacks, and can choose the wrong order."], "caution": "Some of these results are doubtful; see the notes after them.", "values": {"magnetic_order": "ferromagnetic", "kind_of_order_is_decided_in_this_method": false, "net_moment_μB_per_formula_unit": 16.0, "magnetisation_T": 0.48, "site_moments_μB": {"Pu": 5.02, "Br1": -0.03, "Br2": -0.04, "Br3": -0.04}, "spin_polarisation_at_fermi_level_percent": 100, "whole_band_gap_of_the_insulating_spin_eV": 4.86, "with_spin_orbit": {"sizes_of_spin_moments_μB": {"Pu": 4.86}, "net_spin_moment_μB_per_formula_unit": 15.57}, "without_it_on_the_same_k_points": {"sizes_of_spin_moments_μB": {"Pu": 5.02}, "net_spin_moment_μB_per_formula_unit": 16.0}, "list_of_orders": [{"order": "spins opposed in none of the Pu–Pu pairs at 4.25 Å, 2/3 at 4.32 Å and all at 6.12 Å", "energy_meV_per_magnetic_atom": -5.6}, {"order": "spins opposed in 2/3 of the Pu–Pu pairs at 4.25 Å, none at 4.32 Å and none at 6.12 Å", "energy_meV_per_magnetic_atom": -5.5}, {"order": "spins opposed in none of the Pu–Pu pairs at 4.25 Å, 2/3 at 4.32 Å and none at 6.12 Å", "energy_meV_per_magnetic_atom": -5.3}, {"order": "spins opposed in 2/3 of the Pu–Pu pairs at 4.25 Å, 2/3 at 4.32 Å and all at 6.12 Å", "energy_meV_per_magnetic_atom": -0.5}, {"order": "parallel spins", "energy_meV_per_magnetic_atom": 0}]}, "structure": {"cell": {"a": 8.574, "c": 6.144}, "sites": [["Pu", "3d", 0.1681, 0.8319, 0], ["Br", "1a", 0, 0, 0.2626], ["Br", "3d", 0.4934, 0.5066, 0.2597], ["Br", "3d", 0.8372, 0.1628, 0.7511], ["Cl", "1b", "1/3", "2/3", 0.7692]], "relaxed_in": "r²SCAN+rVV10", "starting_structure": "a calculated one from the Alexandria database"}, "ground_state": {"method": "r²SCAN+rVV10", "program": "dft", "energy_above_hull_meV_per_atom": 67}, "notes_on_the_results": {"notes": ["By their coarse meshes of k-points, the list's energies can be several meV off.", "The magnetic order is undecided, since an order that lay near or below parallel spins in rougher runs has no final run on this structure. The values are for the lowest that has one.", "This is the lowest state found from 13 collinear starts. The list's distances and energies, per Pu, are from rougher runs with fewer k-points, on the structure to which parallel spins first relaxed. With the two compared states relaxed and with the full k-points, the best other state lies 6.9 meV per Pu higher. The list leaves out further states, from −0.2 up.", "Parallel spins gain 18.4 meV per Pu by a distortion that changes the crystal's symmetry, to which an opposed order led. Much of that gain may come from another filling of the f orbitals, and not from the atoms' moves.", "A distortion to a lower symmetry strains the crystal by up to 0.5% and shifts atoms by up to 0.03 Å, which is averaged out in the structure that is given.", "Another order, which lay 5.5 meV per Pu below parallel spins in the rougher runs, has no final run on this state's structure. So their lead may be smaller.", "The ground state's Fermi level lies about 0.1 eV above a gap of about 0.4 eV, with 1 electron between them for every 11 atoms. It is a half-metal, with its gap in the minority spin. DFT can miss strong correlation in the 5f bands of plutonium, so the real states at the Fermi level may be quite different."]}}